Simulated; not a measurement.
{"material": "amorphous Ba₀.₅Si₀.₅O₁.₂₉N₀.₁₄ on GaN", "family": "amorphous insulators on GaN and silicon carbide", "design": {"channel": "GaN", "host": "Ba", "guest": "Si", "share": 0.5, "nitrogen": 0.1}, "what": "one cell of amorphous Ba₀.₅Si₀.₅O₁.₂₉N₀.₁₄", "formula": "Ba21N6O54Si21", "method": "Quenched from the melt with the learned potential PET-MAD, which also gave the vibrations, and relaxed with its cell in r²SCAN (our DFT code). The gap with vibrations is from one snapshot, so its difference from the gap at rest is noisy. A gap is at Γ. It passes over one filled level for every 20 anions, and up to as many empty ones that are spread over fewer than ten atoms. The optical permittivity is from r²SCAN in VASP.", "check_against_measurements": {"summary": "Barriers for holes were compared with 18 photoemission values from three groups, mostly of simple oxides on GaN. A change of insulator within one group's values was 0.63 eV off, against 1.03 eV for predicting no change, but among the metal oxides alone it was hardly better than predicting no change. Barriers for electrons failed the same check (1.6 eV off, no better than no change), and oxynitrides, the interface's own dipole and the other properties are unchecked.", "properties": {"barrier for holes": {"bar": "missed, with an error in a change of 0.63 eV, where 0.5 was allowed and predicting no change gives 1.03", "least_change_taken_as_resolved": "0.65 eV"}}, "failed": {"barrier for electrons": "an error in a change of 1.63 eV, against a bar of 0.50 and 1.60 for predicting no change"}}, "known_limit": "Against 12 measured cases on GaN and SiC, ten of this method's conduction edges were within about 0.8 eV, as often high as low. MgO's was about 3 eV too low, and that of an oxide of Al and Ti 1.5 eV too high. So a change in the barrier for electrons between insulators was no better than predicting none.", "caveats": ["By our own rule, a cell is partly crystallised if its cations' strongest Bragg peak is over half a perfect crystal's. Glassy ones have 0.15 to 0.4 of it, and some lie between.", "The hybrid's gaps of these glasses can miss those of real films by about 2 eV either way. Silica's is 9.9 eV against a measured 8.9 (Afanas'ev and Stesmans, 2000), and MgO's barriers on GaN are 2.3 eV for holes and 0.1 for electrons, against a measured 1.2 and 2.8 (Supardan and colleagues, 2019)."], "quench_ps": 13.8, "partly_crystallised": false, "density_g_cm3": 4.093, "optical_permittivity_zz": 2.83, "gap_ev": {"r2scan": 3.701, "hse06": 4.555, "dielectric_dependent_pbe0": 6.16, "dielectric_dependent_pbe0_with_vibrations": 5.86}, "cations": {"Ba": {"anions_around": 6.19, "median_bond_angstrom": 2.758}, "Si": {"anions_around": 4.0, "median_bond_angstrom": 1.649}}, "largest_force_left_ev_angstrom": 0.059, "structure_from_learned_potential": {"lattice_angstrom": [[12.166, 0.0, 0.0], [0.0, 12.166, 0.0], [0.0, 0.0, 12.166]], "sites_fractional": [["O", 0.4312, 0.0876, 0.4297], ["Ba", 0.7207, 0.073, 0.4178], ["Ba", 0.1461, 0.5843, 0.8764], ["Ba", 0.3374, 0.5494, 0.1062], ["O", 0.1725, 0.0824, 0.3522], ["O", 0.8388, 0.484, 0.7575], ["Si", 0.2532, 0.2393, 0.9955], ["Ba", 0.5845, 0.7013, 0.2898], ["Ba", 0.4673, 0.5266, 0.5746], ["Si", 0.7168, 0.7704, 0.9802], ["O", 0.6173, 0.1267, 0.6139], ["O", 0.9596, 0.2452, 0.0705], ["Ba", 0.0499, 0.2418, 0.771], ["Si", 0.0672, 0.3102, 0.1241], ["O", 0.4981, 0.3162, 0.6167], ["O", 0.7367, 0.7347, 0.1054], ["O", 0.4344, 0.8882, 0.3402], ["O", 0.6524, 0.8826, 0.9549], ["Ba", 0.5586, 0.0001, 0.758], ["O", 0.6916, 0.3153, 0.7112], ["Si", 0.2981, 0.0744, 0.8246], ["Ba", 0.3156, 0.2093, 0.5674], ["O", 0.2754, 0.9402, 0.482], ["O", 0.377, 0.903, 0.1279], ["N", 0.8381, 0.4091, 0.3996], ["Si", 0.7237, 0.4459, 0.7091], ["O", 0.1715, 0.2266, 0.1055], ["Si", 0.7163, 0.4096, 0.4565], ["O", 0.3742, 0.2733, 0.0392], ["Ba", 0.2088, 0.6993, 0.4494], ["N", 0.9514, 0.5439, 0.2425], ["O", 0.5848, 0.7207, 0.5148], ["Si", 0.4071, 0.9615, 0.4504], ["N", 0.0252, 0.346, 0.258], ["O", 0.8537, 0.8841, 0.3898], ["O", 0.9833, 0.7226, 0.4695], ["O", 0.2065, 0.101, 0.7303], ["Ba", 0.347, 0.1563, 0.2435], ["O", 0.6679, 0.4537, 0.9545], ["Si", 0.5174, 0.4265, 0.2986], ["N", 0.1, 0.3503, 0.5964], ["Si", 0.269, 0.4329, 0.3719], ["Si", 0.8764, 0.0037, 0.6594], ["O", 0.2658, 0.6998, 0.9834], ["Si", 0.3465, 0.8406, 0.2406], ["O", 0.9681, 0.8832, 0.0302], ["Ba", 0.5907, 0.3069, 0.0792], ["O", 0.3975, 0.4723, 0.3481], ["O", 0.5368, 0.7894, 0.715], ["Ba", 0.9491, 0.526, 0.5583], ["O", 0.5175, 0.2981, 0.2762], ["N", 0.2128, 0.8631, 0.2813], ["Si", 0.179, 0.9549, 0.3795], ["O", 0.6186, 0.52, 0.7579], ["O", 0.5415, 0.5014, 0.1928], ["O", 0.9215, 0.8821, 0.6035], ["O", 0.8596, 0.1616, 0.2642], ["O", 0.9637, 0.0401, 0.7539], ["O", 0.9841, 0.6658, 0.0103], ["Ba", 0.8702, 0.4951, 0.0034], ["O", 0.1888, 0.5099, 0.289], ["O", 0.8143, 0.36, 0.1781], ["O", 0.0479, 0.7898, 0.8447], ["O", 0.3744, 0.7222, 0.5766], ["O", 0.135, 0.5734, 0.6486], ["Ba", 0.743, 0.7478, 0.6904], ["Si", 0.95, 0.8507, 0.4729], ["Ba", 0.1896, 0.8976, 0.0296], ["Si", 0.9631, 0.7792, 0.9455], ["O", 0.0689, 0.9176, 0.452], ["O", 0.8318, 0.7776, 0.9027], ["Ba", 0.0182, 0.2075, 0.4285], ["Si", 0.4916, 0.7824, 0.5889], ["O", 0.2097, 0.3176, 0.8994], ["Ba", 0.1365, 0.9027, 0.6928], ["O", 0.6781, 0.2869, 0.4938], ["Ba", 0.4215, 0.3521, 0.8256], ["O", 0.2988, 0.432, 0.6888], ["O", 0.6085, 0.4674, 0.3945], ["Ba", 0.8295, 0.0197, 0.9356], ["Si", 0.6154, 0.2557, 0.6112], ["O", 0.2561, 0.3049, 0.3681], ["Ba", 0.926, 0.7596, 0.216], ["N", 0.1016, 0.4419, 0.0835], ["O", 0.7568, 0.1775, 0.0661], ["O", 0.3154, 0.9422, 0.8337], ["O", 0.6536, 0.6709, 0.9097], ["O", 0.3809, 0.711, 0.24], ["O", 0.4074, 0.1432, 0.7958], ["Si", 0.8958, 0.4175, 0.2764], ["O", 0.4812, 0.9145, 0.552], ["O", 0.8718, 0.0903, 0.5596], ["O", 0.7192, 0.4812, 0.5753], ["Si", 0.8461, 0.2252, 0.1507], ["Si", 0.6004, 0.5477, 0.8937], ["Ba", 0.4404, 0.7847, 0.9241], ["O", 0.2507, 0.1104, 0.9491], ["O", 0.2513, 0.4896, 0.4917], ["Si", 0.1885, 0.454, 0.6162], ["O", 0.7649, 0.9625, 0.721], ["O", 0.4715, 0.5525, 0.9189], ["Si", 0.0732, 0.4795, 0.2164]]}, "structure_after_r2scan": {"lattice_angstrom": [[12.133, -0.115, 0.008], [-0.115, 12.332, -0.192], [0.008, -0.192, 11.994]], "sites_fractional": [["O", 0.4404, 0.0846, 0.4275], ["Ba", 0.7251, 0.0727, 0.4268], ["Ba", 0.1452, 0.5841, 0.8701], ["Ba", 0.3352, 0.5491, 0.1028], ["O", 0.1818, 0.082, 0.3662], ["O", 0.8329, 0.4982, 0.7598], ["Si", 0.2502, 0.2373, 0.9955], ["Ba", 0.5869, 0.6967, 0.2902], ["Ba", 0.4636, 0.5285, 0.5747], ["Si", 0.7189, 0.7683, 0.9877], ["O", 0.6185, 0.1332, 0.6194], ["O", 0.9533, 0.2367, 0.0664], ["Ba", 0.0513, 0.2353, 0.7644], ["Si", 0.0601, 0.3074, 0.1187], ["O", 0.4939, 0.3173, 0.6165], ["O", 0.7411, 0.7309, 0.1124], ["O", 0.4414, 0.884, 0.3396], ["O", 0.6584, 0.8798, 0.9665], ["Ba", 0.5625, 0.0038, 0.761], ["O", 0.6882, 0.325, 0.7133], ["Si", 0.3025, 0.0747, 0.8242], ["Ba", 0.3144, 0.2059, 0.5589], ["O", 0.2851, 0.9407, 0.487], ["O", 0.382, 0.8993, 0.1261], ["N", 0.8336, 0.4111, 0.3994], ["Si", 0.7187, 0.4543, 0.71], ["O", 0.1653, 0.2262, 0.1043], ["Si", 0.7108, 0.409, 0.4556], ["O", 0.3696, 0.2767, 0.0417], ["Ba", 0.2103, 0.697, 0.4431], ["N", 0.9491, 0.5413, 0.242], ["O", 0.5897, 0.7206, 0.5142], ["Si", 0.4165, 0.9605, 0.4506], ["N", 0.0197, 0.3465, 0.2547], ["O", 0.8612, 0.8897, 0.3909], ["O", 0.9842, 0.7258, 0.4634], ["O", 0.2134, 0.0992, 0.7266], ["Ba", 0.3477, 0.1532, 0.2398], ["O", 0.6585, 0.4557, 0.9516], ["Si", 0.5142, 0.4258, 0.2929], ["N", 0.0929, 0.3559, 0.5928], ["Si", 0.2658, 0.4314, 0.3664], ["Si", 0.883, 0.0021, 0.6671], ["O", 0.2652, 0.702, 0.9815], ["Si", 0.3504, 0.839, 0.2393], ["O", 0.973, 0.8784, 0.0371], ["Ba", 0.587, 0.3036, 0.0696], ["O", 0.3942, 0.4718, 0.3416], ["O", 0.5386, 0.7933, 0.716], ["Ba", 0.9461, 0.5307, 0.5574], ["O", 0.5115, 0.2988, 0.2685], ["N", 0.2178, 0.866, 0.2822], ["Si", 0.187, 0.955, 0.3865], ["O", 0.6121, 0.5264, 0.7567], ["O", 0.5414, 0.5001, 0.1887], ["O", 0.9251, 0.8819, 0.6074], ["O", 0.8539, 0.1624, 0.2623], ["O", 0.971, 0.0342, 0.7653], ["O", 0.9876, 0.6647, 0.012], ["Ba", 0.8603, 0.5036, 0.0074], ["O", 0.1865, 0.5069, 0.2841], ["O", 0.8099, 0.3568, 0.1749], ["O", 0.049, 0.7862, 0.8452], ["O", 0.3777, 0.7251, 0.5708], ["O", 0.1343, 0.5787, 0.6425], ["Ba", 0.7436, 0.7484, 0.6948], ["Si", 0.9546, 0.8526, 0.4747], ["Ba", 0.1923, 0.8969, 0.0276], ["Si", 0.9656, 0.7753, 0.9484], ["O", 0.0766, 0.9169, 0.4589], ["O", 0.8334, 0.7717, 0.9074], ["Ba", 0.0203, 0.209, 0.4232], ["Si", 0.4963, 0.7843, 0.5871], ["O", 0.2081, 0.3088, 0.8957], ["Ba", 0.142, 0.8985, 0.6941], ["O", 0.6743, 0.2877, 0.4932], ["Ba", 0.4135, 0.3547, 0.8237], ["O", 0.292, 0.44, 0.6907], ["O", 0.6033, 0.4636, 0.394], ["Ba", 0.8375, 0.0138, 0.9459], ["Si", 0.6121, 0.2601, 0.613], ["O", 0.2513, 0.3048, 0.3609], ["Ba", 0.9338, 0.758, 0.2211], ["N", 0.0939, 0.4362, 0.0765], ["O", 0.7482, 0.1736, 0.0629], ["O", 0.3199, 0.9445, 0.8311], ["O", 0.6497, 0.6711, 0.9162], ["O", 0.3783, 0.71, 0.2377], ["O", 0.4132, 0.1451, 0.803], ["Si", 0.8921, 0.4165, 0.2755], ["O", 0.492, 0.9149, 0.5511], ["O", 0.8821, 0.0904, 0.571], ["O", 0.7141, 0.4841, 0.575], ["Si", 0.8389, 0.2234, 0.1484], ["Si", 0.5935, 0.5503, 0.895], ["Ba", 0.4427, 0.7868, 0.9254], ["O", 0.2508, 0.1082, 0.9505], ["O", 0.2508, 0.4891, 0.4889], ["Si", 0.1844, 0.4579, 0.6127], ["O", 0.7685, 0.9634, 0.7257], ["O", 0.4643, 0.5553, 0.9188], ["Si", 0.0686, 0.4762, 0.2121]]}, "run_times": ["r²SCAN and HSE06 on the channel's crystal in our DFT code (4 atoms): 11 s on 16 vCPUs (Intel Xeon).", "melt, quench and vibrations of the glass with PET-MAD, 6 runs (102 atoms): 1,307 to 1,697 s each on 4 vCPUs (AMD EPYC).", "r²SCAN relaxation of the glass in our DFT code, 6 runs (102 atoms): 195 to 742 s each on 16 vCPUs (Intel Xeon).", "levels of the glass in our DFT code, once with HSE06 and twice with dielectric-dependent PBE0, 6 runs (102 atoms): 338 to 494 s each on 16 vCPUs (Intel Xeon).", "melt and quench of the insulator on the channel with PET-MAD, 10 runs (288 atoms): 1,045 to 1,647 s each on 16 vCPUs (AMD EPYC).", "r²SCAN relaxation of the stack in our DFT code, 10 runs (378 atoms): 562 to 1,182 s each on 16 vCPUs (AMD EPYC, Intel Xeon)."]}